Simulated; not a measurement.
{"formula": "TlSbS2", "space_group": "P-1", "property": "relaxed structure and ground state", "method": {"name": "r²SCAN-L", "program": "VASP 6.6.1", "in_general": "The crystal is relaxed with density functional theory in VASP, a plane-wave PAW code, using r²SCAN-L, a meta-GGA functional that takes the density's Laplacian in place of the orbitals' kinetic energy, with spin. DFT starts from a learned potential's guess (PET-MAD or PET-OMat) where that lies near the starting structure, and from the starting structure too where the guess goes far. A few collinear magnetic orders are tried wherever a moment survives, and the relaxation keeps the starting symmetry unless such an order lowers it. All this is at 0 K, for perfectly ordered crystals, without zero-point energy, spin–orbit coupling, a Hubbard U or long-range dispersion forces. VASP gives the energies, forces and stresses, and our own optimiser moves the atoms and the cell, with the stress corrected for the finite cutoff. With moments it converges badly in VASP at these settings. In our tests on 16 small magnets a tenth of its runs failed, and only four crystals had a result after four or more hours on 16 CPUs. Four elements that it doesn't take here converged in it to energies that seem too low by over 0.1 eV per atom, and a compound could do the same.", "caveats": ["Spin–orbit coupling, which is left out, may narrow this gap. In our tests on 202 insulators with thallium, pooled over methods from PBE and r²SCAN to hybrids and G₀W₀, it took 0.15 eV off the gap in the median, and up to 1.0.", "In our tests this functional took one or more elements, which it isn't run on, to energies that seem too low by over 0.1 eV per atom. A compound could do the same."]}, "structure": {"cell": {"a": 6.263, "b": 6.485, "c": 11.938, "alpha": 101.04, "beta": 98.08, "gamma": 104.05}, "sites": [["Tl", "2i", 0.063, 0.3054, 0.1628], ["Tl", "2i", 0.3996, 0.7197, 0.5854], ["Sb", "2i", 0.0934, 0.2072, 0.6579], ["Sb", "2i", 0.4708, 0.7912, 0.0949], ["S", "2i", 0.0855, 0.1809, 0.405], ["S", "2i", 0.1311, 0.2083, 0.8793], ["S", "2i", 0.4858, 0.8176, 0.8631], ["S", "2i", 0.5067, 0.784, 0.3235]], "relaxed_in": "r²SCAN-L", "starting_structure": "a measured one from the Crystallography Open Database", "before_relaxation": {"space_group": "P-1", "cell": {"a": 6.123, "b": 6.293, "c": 11.838, "alpha": 101.34, "beta": 98.39, "gamma": 103.21}, "sites": [["Tl", "2i", 0.0616, 0.3084, 0.1619], ["Tl", "2i", 0.3944, 0.7154, 0.582], ["Sb", "2i", 0.0961, 0.2163, 0.6583], ["Sb", "2i", 0.4641, 0.7844, 0.093], ["S", "2i", 0.088, 0.18, 0.4044], ["S", "2i", 0.132, 0.221, 0.8806], ["S", "2i", 0.485, 0.811, 0.8603], ["S", "2i", 0.499, 0.778, 0.3231]]}}, "values": {"volume_Å3_per_atom": 28.29, "density_g_per_cm3": 5.73, "formation_energy_eV_per_atom": -0.435, "band_gap_eV": 1.66, "least_direct_gap_eV": 1.66, "magnetic_order": "none"}, "measured": ["Measured at an unlisted temperature: a = 6.123 Å, b = 6.293 Å, c = 11.838 Å, α = 101.34°, β = 98.39° and γ = 103.21° (Rey et al., Acta Crystallographica C, 1983; COD 9007704). The relaxed volume is 6.1% larger. In the measured cell, the relaxed fractional coordinates put every atom within 0.08 Å of its measured place."], "notes_on_the_results": {"notes": ["Relaxed TlSbS₂: space group P-1, 16 atoms in the primitive cell, 28.29 Å³ per atom, 5.73 g/cm³", "Neighbours: Tl1 has 7 S at 3.14 to 3.74 Å. Tl2 has 6 S at 3.07 to 3.65 Å, 1 Sb at 3.73 Å and 1 Tl at 3.75 Å [1 more S at 3.78 Å]. Sb1 has 4 S (3 at 2.41 to 2.62 and 1 at 2.98 Å), 1 Sb at 3.72 Å and 1 Tl at 3.73 Å [SbS₄, all to one side, with angles of 84 to 174°]. Sb2 has 4 S at 2.43 to 2.82 Å [SbS₄, all to one side, with angles of 86 to 174°]. S1 has 2 Sb at 2.41 and 2.98 Å and 4 Tl at 3.11 to 3.65 Å. S2 and S4 have 2 Sb at 2.47 to 2.72 Å (92 to 94° apart) and 3 Tl at 3.07 to 3.74 Å. S3 has 2 Sb at 2.43 and 2.82 Å (94° apart) and 3 Tl (1 at 3.16, 1 at 3.19 and 1 at 3.29 Å).", "The strongest bonds, judged by their lengths, form layers, and the shortest contact between those is Tl–S at 3.61 Å.", "DFT ends in this structure both from the starting structure and from a learned potential's guess.", "Formation energy: −0.435 eV per atom, from hcp Tl (space group P6_3/mmc), rhombohedral Sb (space group R-3m) and orthorhombic S₈ (space group Fddd).", "Magnetism: no moments survive from a start with parallel spins.", "Band gap (r²SCAN-L): 1.66 eV, direct, at a point near k = (−0.43, 0.13, 0.19). The conduction bands are as low at a point near k = (0.42, −0.36, 0.27), to within 0.01 eV. Spin–orbit coupling, which is left out, may narrow this gap. In our tests on 202 insulators with thallium, pooled over methods from PBE and r²SCAN to hybrids and G₀W₀, it took 0.15 eV off the gap in the median, and up to 1.0. Here k is in the reciprocal axes of the conventional cell."]}, "run_times": {"this_calculation": ["VASP, r²SCAN-L single point, 2 runs (16 atoms, 18 k-points, spin-polarised, light settings): 6.3 to 6.6 min each on 16 vCPUs (AMD EPYC).", "The learned potential PET-OMat, finite-difference Hessian to precondition DFT's relaxation, 3 runs (16 atoms): 11 to 12 s each on 4 vCPUs (AMD EPYC), summing to 35 s.", "VASP, r²SCAN-L relaxation, 2 runs (16 atoms): 17 min (8 k-points, 5 steps) and 25 min (18 k-points, 6 steps) on 16 vCPUs (AMD EPYC).", "VASP, r²SCAN-L relaxation (16 atoms, 48 k-points, 3 steps): 23 min on 32 vCPUs (AMD EPYC).", "VASP, r²SCAN-L single point with band energies (16 atoms, 24 k-points, bands at 236 k-points): 23 min on 16 vCPUs (AMD EPYC).", "Together these used 33 vCPU-hours."]}}